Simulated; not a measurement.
{"formula": "LiSn2As2", "space_group": "R-3m", "property": "relaxed structure and ground state", "method": {"name": "r²SCAN+D4", "program": "dft", "in_general": "The crystal is relaxed with density functional theory in a plane-wave PAW code, using r²SCAN+D4, with spin. That is r²SCAN, a meta-GGA functional, with the D4 correction for dispersion forces. DFT starts from a learned potential's guess (PET-MAD or PET-OMat) where that lies near the starting structure, and from the starting structure too where the guess goes far. A few collinear magnetic orders are tried wherever a moment survives, and the relaxation keeps the starting symmetry unless such an order lowers it. All this is at 0 K, for perfectly ordered crystals, without zero-point energy, spin–orbit coupling or a Hubbard U. D4 adds an attraction between pairs of atoms, whose strength goes by their elements, their numbers of neighbours and their estimated charges, and a term for triples. For many elements the pairs' strength can change abruptly with the number of neighbours, which put steps of up to 40 meV per atom in the energies of their measured crystals as we scaled the cells. Such steps turned up with Be, Na, Mg, K, Ca, Cr, Mn, Fe, Co, Ni, Rb, Sr, Tc, Ru, Pd, In, Sn, Cs, Ba, Eu, Re, Os, Tl and Pb, though seldom with some of them. Smaller ones, of up to about 7 meV per atom, also turned up with some of the other elements, most often Mo and W.", "caveats": ["Grey tin, the reference for Sn, really lies about 0.02 eV per atom below white tin, the metal (Mehl et al., arXiv:2010.07168), and r²SCAN makes that 0.13. So a metal's formation energy can be about 0.1 eV too high for each Sn atom, as our fit to measured intermetallics also finds, with a wide scatter. That changes its energy above competing phases only as far as elemental Sn is one of those competing phases.", "The real crystal has Sn in place of some of this Li. This is the ideal LiSn₂As₂."]}, "notes": ["Grey tin, the reference for Sn, really lies about 0.02 eV per atom below white tin, the metal (Mehl et al., arXiv:2010.07168), and r²SCAN makes that 0.13. So a metal's formation energy can be about 0.1 eV too high for each Sn atom, as our fit to measured intermetallics also finds, with a wide scatter. That changes its energy above competing phases only as far as elemental Sn is one of those competing phases.", "The dispersion term of r²SCAN+D4 can change abruptly with an atom's number of neighbours. As we scaled measured crystals' cells, this put steps of up to 7 meV per atom in the energies of some with Sn. We didn't check this crystal or its elements' references for such a step. One could make its cell and energy wrong."], "values": {"volume_Å3_per_atom": 23.32, "density_g_per_cm3": 5.61, "formation_energy_eV_per_atom": -0.299, "band_gap_eV": 0.0, "magnetic_order": "none"}, "structure": {"cell": {"a": 3.987, "c": 25.408}, "sites": [["Li", "3a", 0, 0, 0], ["Sn", "6c", 0, 0, 0.2144], ["As", "6c", 0, 0, 0.3978]], "relaxed_in": "r²SCAN+D4", "starting_structure": "a calculated one, made by putting other elements into a structure from the Materials Project or the Crystallography Open Database and relaxing it with the learned potential PET-OMat", "before_relaxation": {"space_group": "R-3m", "cell": {"a": 4.015, "c": 26.041}, "sites": [["Li", "3a", 0, 0, 0], ["Sn", "6c", 0, 0, 0.2144], ["As", "6c", 0, 0, 0.3977]]}}, "notes_on_the_results": {"notes": ["Relaxed LiSn₂As₂: space group R-3m, 5 atoms in the primitive cell, 23.32 Å³ per atom, 5.61 g/cm³", "Neighbours: Li has 6 As at 2.82 Å [LiAs₆ octahedron]. Sn has 3 As at 2.69 Å and 3 Sn at 3.35 Å. As has 3 Sn at 2.69 Å and 3 Li at 2.82 Å. The shortest Li–Sn distance is 3.80 Å and Li–Li 3.99 Å.", "The strongest bonds, judged by their lengths, form layers, and the shortest contact between those is Sn–Sn at 3.35 Å.", "Formation energy: −0.299 eV per atom, from bcc Li (space group Im-3m), grey Sn (space group Fd-3m) and grey As (space group R-3m).", "Magnetism: no moments survive from a start with parallel spins.", "Band gap (r²SCAN+D4): none, so it is a metal. The density of states at the Fermi level, averaged over about 0.1 eV, is 0.31 per eV per atom."]}, "run_times": {"this_calculation": ["The learned potential PET-MAD, first guess at the structure, which DFT may not use (5 atoms): 10 s on 4 vCPUs (Intel Xeon).", "r²SCAN+D4 single point, 3 runs (5 atoms): from 5 s (100 k-points, spin-polarised) to 8 s (338 k-points, spin-polarised, light settings) on 4 vCPUs (AMD EPYC), summing to 19 s.", "r²SCAN+D4 relaxation (5 atoms, 392 k-points, 7 steps): 23 s on 4 vCPUs (Intel Xeon).", "r²SCAN+D4 relaxation (5 atoms, 800 k-points, 7 steps): 8 s on 16 vCPUs (AMD EPYC).", "r²SCAN+D4 single point with band energies (5 atoms, 400 k-points, bands at 276 k-points): 69 s on 4 vCPUs (Intel Xeon).", "Together these used 10 vCPU-minutes."]}}